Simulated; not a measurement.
{"formula": "C18H15ClN2", "space_group": "P-1", "property": "relaxed structure and formation energy", "method": {"name": "r²SCAN+rVV10", "program": "dft", "known_error": "On molecular and organic crystals with hydrogen in our tests, none with a Hubbard U, it put 14 formation energies 0.1 eV per atom below their measured enthalpies, and made volumes 5% too small, on average. Its competing phases and elements may have used any of our builds. Put on one zero, their energies agreed within 0.13 meV per atom in nine of ten, but about one magnetic run in fifty ended in another state."}, "notes": ["The hull is built from a list of measured and predicted phases of these elements, in the same method. Most of those were relaxed by a learned potential and then loosely by DFT, which in a few left the potential's cell as it was.", "The formation energy leaves out zero-point energy, which matters with so much hydrogen.", "The cohesive energy is relative to free atoms, and not to free molecules.", "An organic compound can lie far above the hull and still keep, since its bonds change only over high barriers.", "The groups are judged by their atoms' distances, and leave out bonds to metals.", "A label such as C1 counts that element's sites, in the structure's order.", "The formation energy is relative to graphite, H₂ molecules, N₂ molecules and Cl₂ molecules.", "Our list of phases has no other structure of this formula, so none was compared.", "In a crystal of molecules, the gap in r²SCAN+rVV10 was typically 35 to 45% narrower than by G₀W₀ in our tests."], "structure": {"cell": {"a": 7.3, "b": 9.304, "c": 11.226, "alpha": 79.07, "beta": 75.08, "gamma": 76.96}, "sites": [["C", "2i", 0.0798, 0.2923, 0.4575], ["C", "2i", 0.1018, 0.1679, 0.5465], ["C", "2i", 0.2375, 0.8905, 0.6926], ["C", "2i", 0.2381, 0.7677, 0.795], ["C", "2i", 0.2128, 0.3822, 0.8315], ["C", "2i", 0.2263, 0.5207, 0.8593], ["C", "2i", 0.2567, 0.7875, 0.9126], ["C", "2i", 0.2202, 0.3809, 0.4196], ["C", "2i", 0.2605, 0.67, 0.0069], ["C", "2i", 0.2241, 0.2572, 0.9182], ["C", "2i", 0.2481, 0.529, 0.9806], ["C", "2i", 0.2615, 0.1309, 0.6015], ["C", "2i", 0.2756, 0.6901, 0.1325], ["C", "2i", 0.2575, 0.3983, 0.0676], ["C", "2i", 0.2476, 0.2631, 0.0383], ["C", "2i", 0.2647, 0.1241, 0.1304], ["C", "2i", 0.3823, 0.3451, 0.4703], ["C", "2i", 0.4003, 0.2226, 0.5614], ["H", "2i", 0.0083, 0.9005, 0.4212], ["H", "2i", 0.0468, 0.6787, 0.5822], ["H", "2i", 0.1416, 0.6764, 0.2013], ["H", "2i", 0.1522, 0.0615, 0.1353], ["H", "2i", 0.2051, 0.8667, 0.6091], ["H", "2i", 0.1958, 0.3785, 0.7391], ["H", "2i", 0.2026, 0.4801, 0.3523], ["H", "2i", 0.2683, 0.8969, 0.9265], ["H", "2i", 0.2165, 0.1517, 0.8934], ["H", "2i", 0.3024, 0.8009, 0.1314], ["H", "2i", 0.2745, 0.403, 0.1598], ["H", "2i", 0.2545, 0.1485, 0.2234], ["H", "2i", 0.3927, 0.609, 0.1644], ["H", "2i", 0.4038, 0.05, 0.1037], ["H", "2i", 0.495, 0.411, 0.4392], ["N", "2i", 0.2199, 0.6395, 0.7685], ["N", "2i", 0.2771, 0.0153, 0.6992], ["Cl", "2i", 0.4006, 0.8179, 0.3725]], "relaxed_in": "r²SCAN+rVV10", "before_relaxation": {"source": "a measured one from the Crystallography Open Database", "space_group": "P-1", "cell": {"a": 7.496, "b": 9.551, "c": 11.401, "alpha": 79.04, "beta": 76.87, "gamma": 76.89}, "sites": [["C", "2i", 0.0872, 0.299, 0.4629], ["C", "2i", 0.0952, 0.1813, 0.553], ["C", "2i", 0.2237, 0.8988, 0.6977], ["C", "2i", 0.2247, 0.7763, 0.7971], ["C", "2i", 0.2293, 0.3957, 0.8256], ["C", "2i", 0.2301, 0.5319, 0.8562], ["C", "2i", 0.2341, 0.7931, 0.9162], ["C", "2i", 0.2361, 0.3698, 0.4243], ["C", "2i", 0.2419, 0.6783, 0.0066], ["C", "2i", 0.2435, 0.2741, 0.9094], ["C", "2i", 0.2439, 0.5402, 0.9773], ["C", "2i", 0.2486, 0.133, 0.6083], ["C", "2i", 0.2492, 0.6982, 0.1332], ["C", "2i", 0.2587, 0.4105, 0.0605], ["C", "2i", 0.2603, 0.2789, 0.0288], ["C", "2i", 0.2808, 0.141, 0.1193], ["C", "2i", 0.3917, 0.3233, 0.4768], ["C", "2i", 0.3965, 0.2061, 0.5676], ["H", "2i", 0.0047, 0.8671, 0.4227], ["H", "2i", 0.0184, 0.6689, 0.572], ["H", "2i", 0.1422, 0.6702, 0.1891], ["H", "2i", 0.1805, 0.0919, 0.1236], ["H", "2i", 0.1987, 0.8869, 0.6243], ["H", "2i", 0.2189, 0.3892, 0.7471], ["H", "2i", 0.2314, 0.4491, 0.3627], ["H", "2i", 0.2348, 0.8846, 0.9327], ["H", "2i", 0.242, 0.1855, 0.8874], ["H", "2i", 0.2492, 0.7984, 0.1347], ["H", "2i", 0.2676, 0.4145, 0.1398], ["H", "2i", 0.2769, 0.1648, 0.198], ["H", "2i", 0.3609, 0.6388, 0.1565], ["H", "2i", 0.3979, 0.0789, 0.0935], ["H", "2i", 0.4923, 0.3708, 0.451], ["N", "2i", 0.2205, 0.6499, 0.7679], ["N", "2i", 0.2553, 0.0196, 0.7078], ["Cl", "2i", 0.4074, 0.8518, 0.3659]]}}, "values": {"formation_energy_eV_per_atom": -0.016, "energy_above_hull_meV_per_atom": 214, "cohesive_energy_eV_per_atom": 5.15, "band_gap_eV": 2.47, "gap_is_direct": false, "least_direct_gap_eV": 2.51, "density_g_per_cm3": 1.38, "volume_Å3_per_atom": 9.87, "magnetic_order": "none", "covalent_groups_of_non_metals_per_formula_unit": {"C18H15ClN2": 1}, "dimensions_of_bonding": 0, "is_polar": false, "nearest_neighbours_Å": {"C–H": 1.08, "C–N": 1.28, "C–C": 1.37, "C–Cl": 1.73}, "neighbours": {"C1, C2, C5, C7, C8, C10, C14 and C17": "1 H at 1.08 to 1.09 Å and 2 C at 1.37 to 1.41 Å (C–C–C 119 to 122°)", "C3": "1 H at 1.10 Å, 1 N at 1.28 Å and 1 C at 1.46 Å (N–C–C 122°)", "C4, C6 and C12": "1 N at 1.32 to 1.39 Å and 2 C at 1.40 to 1.46 Å", "C9, C11 and C15": "3 C at 1.37 to 1.50 Å", "C13 and C16": "3 H at 1.09 to 1.10 Å and 1 C at 1.49 to 1.50 Å", "C18": "2 C at 1.39 and 1.40 Å (122° apart) and 1 Cl at 1.73 Å", "H1, H2, H3, H4, H5, H6, H7, H8, H9, H10, H11, H12, H13, H14 and H15": "1 C at 1.08 to 1.10 Å", "N1 and N2": "2 C at 1.28 to 1.39 Å (117 to 119° apart)", "Cl": "1 C at 1.73 Å"}, "lowest_mixture_of_other_formulas": [{"formula": "C", "share_of_atoms": 0.444}, {"formula": "CH4", "space_group": "I-43m", "share_of_atoms": 0.278, "formation_energy_eV_per_atom": -0.258, "structure_is_from": "the Materials Project"}, {"formula": "NH4Cl", "space_group": "P-43m", "share_of_atoms": 0.167, "formation_energy_eV_per_atom": -0.706, "structure_is_from": "the Materials Project"}, {"formula": "NH3", "space_group": "P2_13", "share_of_atoms": 0.111, "formation_energy_eV_per_atom": -0.365, "structure_is_from": "the Materials Project"}], "energy_above_that_mixture_meV_per_atom": 214}, "measured": ["Measured at an unlisted temperature: a = 7.496 Å, b = 9.551 Å, c = 11.401 Å, α = 79.04°, β = 76.87° and γ = 76.89° (Acta Crystallographica E, 2001; COD 2200392). The relaxed volume is 7.2% smaller. In the measured cell, the relaxed fractional coordinates put the farthest atom 0.40 Å from its measured place."], "notes_on_the_results": {"notes": ["DFT reaches this structure both by itself and after a learned potential has taken the relaxation's first steps. No distortion of lower symmetry was looked for, except any that an order of spins or orbitals brings, so the crystal may be unstable against one.", "Its volume ends 7% smaller than in the measured structure from which it began. The calculation leaves out thermal and zero-point expansion.", "The strongest bonds, judged by their lengths, form separate C₁₈H₁₅N₂Cl groups, and the shortest contact between those is H–H at 2.29 Å. Between atoms other than H it is C–C at 3.34 Å.", "No moments survive from a start with parallel spins.", "The band gap is indirect, from the zone-boundary point k = (0.5, 0, 0) to a point near k = (0.32, −0.19, 0.21). At their nearest, the two edges' k-points lie 0.26 Å⁻¹ apart. The least direct gap lies at a point near k = (0.22, −0.2, 0.02). Here k is in the reciprocal axes of the conventional cell."]}, "run_times": {"relaxation_and_ground_state": ["The learned potential PET-MAD, first guess at the structure, which DFT may not use (72 atoms): 29 s on 4 vCPUs (Intel Xeon).", "r²SCAN+rVV10 single point, 2 runs (72 atoms, 12 k-points, spin-polarised): 20 to 46 s each on 16 vCPUs (Intel Xeon).", "r²SCAN+rVV10 relaxation, 4 runs (72 atoms): from 14 s (60 k-points, 2 steps) to 34 s (12 k-points, 15 steps) on 16 vCPUs, summing to 92 s.", "r²SCAN+rVV10 single point with band energies, 3 runs (72 atoms, 18 k-points): from 8 s (bands at 15 k-points) to 54 s (bands at 96 k-points) on 16 vCPUs, summing to 77 s.", "Together these used 65 vCPU-minutes."]}}